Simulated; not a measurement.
{"material": "amorphous SiO₂/largely crystalline HfO₂ with an oxide layer of 50% Li and 50% Sn, at 3.6×10¹⁴ cations/cm²", "family": "thinner and thicker dipole layers between amorphous silica and largely crystalline hafnia", "design": {"dopant": "Sn", "codopant": "Li", "share": 50, "cations": 4}, "added_cations_1e14_per_cm2": {"Li": 1.81, "Sn": 1.81}, "method": "Learned potentials made this structure. NEP89 quenched the two films, and PET-MAD relaxed them, and then, with every mass set to 25 u, melted the middle of the stack at 5000 K, held it at 3200 K for 4.5 ps, cooled it to 1400 K in 9 ps and then to 100 K, and relaxed it. r²SCAN at 500 eV (PAW, Γ point, dipole correction) then relaxed it for up to 12 steps, towards 0.12 eV/Å. Atoms tagged 0 stayed where the potentials put them, and those tagged 2 moved as one body. The undoped stacks' and crystalline oxides' values were calculated beforehand in the DFT code, with the same PAW files. A threshold shift is the vacuum step of a blank, which is the same stack with a layer of HfO₂, less this stack's. The blank's layer has as many cations as this one. What HSE06 adds to the blank is taken from a blank with eight. No cell was tested for whether bonds still join the silica to the hafnia.", "check_against_measurements": "At this dose the method failed its check. With La, Al and Y, mean shifts from the blank were 0.165 V off, where predicting no shift gives 0.166, though the three came out in the measured order. From the stack with no layer, which wasn't the check's zero, they were 0.05 V off. The measured values were interpolated or scaled from other doses, and the other elements and quantities are unchecked at this one. No measured shift was compared for Li. No measured shift was compared for Sn.", "limits": "There is no silicon channel, gate metal or fixed charge, and the layer was put at the interface by hand. The potentials have no explicit long-range electrostatics. PET-MAD's energies favour large dipoles more than r²SCAN's do, so it probably exaggerates differences between layers. The slab's free faces can set its gap. The melt's height is fixed by an assumed volume for each oxide, which the added thickness mostly repeats.", "note": "This is one small glass. Its step scatters from glass to glass by 0.6 to 1.2 V, depending on the layer, so only the mean of many is a prediction. A state's shares are as the DFT code divides it among the atoms, and another division would give other shares.", "zero_of_the_shifts": "The blank only adds HfO₂ to HfO₂, which should shift nothing, yet its vacuum step lies 0.21 ± 0.05 V from that of the stack with no layer, for an unknown cause. So the zero of these shifts is unsure by about that much, and those from the blank were mostly more negative than the measured ones.", "threshold_shift_of_all_cells_V": {"mean": -0.306, "standard_error": 0.077, "cells": 124, "mean_from_the_stack_with_no_layer": -0.094}, "r2SCAN": {"vacuum_step_hafnia_less_silica_eV": 0.451, "slab_gap_eV": 3.478, "highest_filled_state_shares": {"O": 0.95, "Si": 0.0, "Hf": 0.05, "Li": 0.0, "Sn": 0.0}, "lowest_empty_state_shares": {"O": 0.63, "Si": 0.12, "Hf": 0.07, "Li": 0.02, "Sn": 0.16}, "threshold_shift_V": -2.289, "largest_force_left_eV_per_angstrom": 0.062, "dopants": {"Li": {"effective_coordination_number": 2.8, "oxygen_bond_angstrom": 1.907, "share_of_its_oxygens_on_Si": 0.83, "share_of_its_oxygens_on_Hf": 0.5}, "Sn": {"effective_coordination_number": 4.76, "oxygen_bond_angstrom": 2.022, "share_of_its_oxygens_on_Si": 0.6, "share_of_its_oxygens_on_Hf": 0.4}}, "Si_O_Si_bridges": 42, "oxygens_on_one_Si": 12, "O_O_bonds": 0}, "structure_from_the_learned_potentials": {"cell_angstrom": [10.5, 10.5, 27.0], "elements": "O Si Si O O Si Si O O Si O O O O O O Si Si O O O O O Si O O O O O Si O O Si Si Si O O O O O Si O Si O O Si O Si O O O O O O Si Si Si O Si O Si O O O O O Si Si Si O O O O O O O Hf O O Hf Hf O Hf O Hf O O Hf O O O Hf O O Hf O Hf O O Hf O O O O Hf O O O Hf Hf O O O Hf O Hf O Hf O O O Hf O Hf O Hf O O O Hf O O Hf O O Hf O Hf O O O Hf O O Li Sn Li O O O Sn O O", "tags": "011101101001001000001100111100000101100011010011010001100011010011011000122121121211212112122221111211222212211222212111211221121211122122112122111111111", "positions_angstrom": [[3.617, 1.126, 7.147], [10.324, 2.308, 12.943], [8.131, 0.784, 11.726], [8.068, 0.958, 10.061], [2.63, 7.328, 5.321], [7.012, 5.763, 11.335], [1.541, 1.121, 10.555], [6.095, 4.151, 5.558], [0.465, 6.088, 10.693], [1.507, 3.139, 5.944], [9.418, 0.23, 5.775], [1.888, 8.268, 9.689], [2.141, 4.634, 5.704], [0.182, 6.115, 5.767], [5.866, 2.97, 10.003], [10.441, 2.784, 5.611], [6.279, 2.517, 5.748], [1.749, 6.162, 6.097], [7.219, 9.412, 6.626], [8.988, 1.961, 7.698], [2.252, 10.326, 11.174], [8.964, 2.163, 12.119], [2.459, 2.173, 5.047], [8.832, 9.543, 6.727], [6.228, 4.467, 12.061], [4.252, 8.515, 10.748], [8.951, 7.806, 10.6], [10.25, 6.923, 13.093], [9.32, 8.074, 6.331], [2.61, 7.685, 8.416], [4.846, 8.746, 6.088], [6.202, 2.205, 7.347], [6.778, 5.261, 6.548], [10.448, 1.428, 15.861], [9.443, 6.507, 6.703], [0.208, 1.061, 9.668], [4.48, 2.306, 12.402], [1.699, 2.822, 7.538], [9.465, 6.393, 8.334], [7.808, 2.2, 5.296], [1.053, 6.598, 12.188], [5.881, 6.359, 10.338], [3.26, 8.761, 5.864], [8.356, 5.313, 10.54], [5.09, 1.649, 5.031], [9.194, 1.832, 6.073], [2.732, 1.787, 9.666], [2.646, 8.791, 11.024], [9.324, 9.931, 8.226], [3.801, 0.614, 17.329], [3.969, 6.852, 8.73], [2.619, 8.9, 7.342], [6.53, 4.688, 8.048], [10.271, 1.363, 14.225], [5.076, 3.411, 11.377], [3.077, 2.262, 8.174], [6.088, 8.315, 6.994], [6.265, 6.781, 6.503], [9.48, 6.423, 9.994], [1.211, 2.026, 11.901], [3.602, 1.123, 5.517], [3.692, 4.226, 11.123], [8.343, 5.433, 6.204], [1.749, 6.509, 7.704], [9.108, 10.039, 12.008], [0.05, 2.94, 16.433], [5.746, 3.326, 8.425], [9.24, 0.884, 8.949], [5.091, 7.579, 9.712], [5.972, 8.356, 8.626], [3.092, 10.142, 5.014], [4.138, 3.494, 8.275], [4.585, 5.735, 14.812], [0.436, 7.898, 19.963], [0.485, 9.649, 21.917], [6.728, 0.672, 12.517], [1.851, 9.647, 20.442], [1.477, 0.822, 16.051], [6.626, 9.681, 18.168], [7.1, 2.64, 20.461], [0.582, 7.814, 17.74], [5.688, 0.895, 19.972], [5.72, 1.05, 17.713], [4.484, 5.97, 17.741], [9.691, 4.391, 21.553], [1.714, 6.197, 18.329], [8.543, 9.645, 21.983], [0.751, 4.364, 17.784], [1.983, 7.954, 12.195], [8.211, 4.39, 20.174], [1.744, 7.784, 15.99], [7.1, 6.141, 20.461], [3.286, 9.645, 21.977], [8.545, 6.144, 21.983], [1.85, 2.646, 20.44], [2.936, 2.884, 14.531], [5.648, 7.774, 17.877], [6.161, 2.994, 14.394], [9.921, 5.754, 17.262], [7.103, 9.642, 20.456], [1.732, 9.377, 18.115], [6.803, 4.776, 16.338], [5.73, 2.64, 21.933], [5.684, 4.39, 19.974], [1.849, 6.147, 20.442], [2.966, 7.897, 20.158], [4.142, 8.261, 16.69], [8.214, 7.892, 20.169], [9.69, 7.893, 21.552], [5.746, 4.344, 17.905], [8.267, 5.656, 14.66], [5.685, 7.886, 19.974], [8.544, 2.64, 21.986], [9.692, 0.894, 21.551], [5.73, 6.139, 21.933], [3.256, 6.31, 16.176], [0.434, 4.396, 19.961], [2.828, 9.724, 16.231], [6.415, 0.54, 15.842], [3.915, 0.048, 14.627], [0.487, 2.646, 21.918], [6.357, 4.898, 14.361], [6.842, 2.626, 18.362], [4.433, 4.394, 21.555], [5.729, 9.643, 21.924], [2.448, 3.619, 12.842], [0.348, 3.766, 13.307], [2.968, 0.895, 20.156], [9.217, 8.216, 17.066], [4.433, 7.893, 21.555], [7.009, 6.195, 18.362], [8.323, 8.929, 14.365], [2.775, 2.451, 16.51], [2.964, 4.399, 20.159], [0.486, 6.144, 21.919], [7.954, 9.592, 16.117], [0.439, 0.9, 19.961], [4.434, 0.893, 21.553], [9.326, 0.493, 16.489], [1.922, 2.768, 18.33], [8.216, 0.893, 20.166], [8.193, 6.334, 16.521], [3.287, 2.646, 21.969], [3.287, 6.148, 21.974], [3.381, 5.002, 9.458], [8.732, 8.175, 12.606], [9.948, 5.247, 14.045], [7.192, 6.782, 12.566], [4.655, 2.916, 17.059], [2.059, 5.555, 12.875], [5.428, 1.202, 14.002], [2.255, 4.565, 16.411], [6.781, 7.795, 16.256]]}, "structure_after_r2SCAN": {"cell_angstrom": [10.5, 10.5, 27.0], "elements": "O Si Si O O Si Si O O Si O O O O O O Si Si O O O O O Si O O O O O Si O O Si Si Si O O O O O Si O Si O O Si O Si O O O O O O Si Si Si O Si O Si O O O O O Si Si Si O O O O O O O Hf O O Hf Hf O Hf O Hf O O Hf O O O Hf O O Hf O Hf O O Hf O O O O Hf O O O Hf Hf O O O Hf O Hf O Hf O O O Hf O Hf O Hf O O O Hf O O Hf O O Hf O Hf O O O Hf O O Li Sn Li O O O Sn O O", "tags": "011101101001001000001100111100000101100011010011010001100011010011011000122121121211212112122221111211222212211222212111211221121211122122112122111111111", "positions_angstrom": [[3.617, 1.126, 7.147], [10.46, 2.323, 12.947], [8.285, 0.789, 11.712], [8.145, 1.012, 10.065], [2.63, 7.328, 5.321], [7.095, 5.818, 11.309], [1.58, 1.115, 10.542], [6.095, 4.151, 5.558], [0.579, 6.069, 10.634], [1.507, 3.139, 5.944], [9.418, 0.23, 5.775], [1.915, 8.309, 9.679], [2.141, 4.634, 5.704], [0.182, 6.115, 5.767], [5.939, 2.971, 9.98], [10.441, 2.784, 5.611], [6.279, 2.517, 5.748], [1.749, 6.162, 6.097], [7.219, 9.412, 6.626], [8.988, 1.961, 7.698], [2.288, 10.334, 11.185], [9.082, 2.17, 12.154], [2.459, 2.173, 5.047], [8.832, 9.543, 6.727], [6.346, 4.513, 12.023], [4.3, 8.547, 10.718], [9.091, 7.828, 10.57], [10.391, 6.939, 13.022], [9.32, 8.074, 6.331], [2.61, 7.685, 8.416], [4.846, 8.746, 6.088], [6.202, 2.205, 7.347], [6.778, 5.261, 6.548], [10.774, 1.442, 15.846], [9.443, 6.507, 6.703], [0.272, 1.054, 9.619], [4.652, 2.319, 12.375], [1.699, 2.822, 7.538], [9.465, 6.393, 8.334], [7.808, 2.2, 5.296], [1.179, 6.578, 12.134], [5.931, 6.375, 10.322], [3.26, 8.761, 5.864], [8.433, 5.343, 10.524], [5.09, 1.649, 5.031], [9.194, 1.832, 6.073], [2.776, 1.776, 9.66], [2.703, 8.814, 11.005], [9.324, 9.931, 8.226], [4.176, 0.632, 17.257], [3.969, 6.852, 8.73], [2.619, 8.9, 7.342], [6.53, 4.688, 8.048], [10.517, 1.369, 14.215], [5.202, 3.443, 11.37], [3.077, 2.262, 8.174], [6.088, 8.315, 6.994], [6.265, 6.781, 6.503], [9.573, 6.427, 9.984], [1.295, 2.045, 11.858], [3.602, 1.123, 5.517], [3.815, 4.246, 11.094], [8.343, 5.433, 6.204], [1.749, 6.509, 7.704], [9.298, 10.062, 11.913], [0.362, 2.961, 16.396], [5.746, 3.326, 8.425], [9.286, 0.889, 8.941], [5.108, 7.572, 9.708], [5.972, 8.356, 8.626], [3.092, 10.142, 5.014], [4.138, 3.494, 8.275], [4.895, 5.771, 14.813], [0.913, 7.914, 19.851], [0.961, 9.665, 21.806], [6.884, 0.607, 12.473], [2.327, 9.663, 20.331], [1.804, 0.84, 15.994], [7.046, 9.7, 18.048], [7.576, 2.656, 20.35], [0.942, 7.828, 17.662], [6.165, 0.911, 19.861], [6.095, 1.075, 17.642], [4.903, 5.979, 17.69], [10.168, 4.407, 21.442], [2.152, 6.231, 18.194], [9.02, 9.661, 21.871], [1.13, 4.38, 17.689], [2.106, 7.928, 12.16], [8.687, 4.406, 20.063], [2.091, 7.816, 15.918], [7.576, 6.157, 20.349], [3.763, 9.661, 21.866], [9.022, 6.16, 21.871], [2.327, 2.662, 20.328], [3.132, 2.907, 14.46], [6.036, 7.777, 17.791], [6.433, 3.027, 14.286], [10.344, 5.8, 17.112], [7.579, 9.658, 20.345], [2.115, 9.395, 18.032], [7.21, 4.752, 16.241], [6.206, 2.656, 21.822], [6.16, 4.406, 19.863], [2.326, 6.163, 20.331], [3.442, 7.914, 20.047], [4.491, 8.284, 16.672], [8.69, 7.908, 20.058], [10.166, 7.909, 21.441], [6.153, 4.339, 17.809], [8.531, 5.752, 14.537], [6.162, 7.902, 19.863], [9.021, 2.656, 21.875], [10.168, 0.91, 21.44], [6.207, 6.155, 21.822], [3.581, 6.337, 16.211], [0.91, 4.412, 19.85], [3.157, 9.731, 16.203], [6.755, 0.58, 15.76], [4.2, 0.093, 14.576], [0.963, 2.662, 21.807], [6.637, 4.939, 14.324], [7.257, 2.639, 18.249], [4.909, 4.41, 21.444], [6.205, 9.659, 21.812], [2.59, 3.607, 12.797], [0.488, 3.785, 13.274], [3.444, 0.911, 20.045], [9.588, 8.23, 16.947], [4.909, 7.91, 21.444], [7.442, 6.2, 18.249], [8.601, 9.024, 14.294], [3.157, 2.443, 16.439], [3.44, 4.415, 20.047], [0.962, 6.16, 21.808], [8.286, 9.628, 16.086], [0.915, 0.916, 19.849], [4.91, 0.909, 21.442], [9.658, 0.514, 16.497], [2.322, 2.788, 18.226], [8.693, 0.909, 20.055], [8.57, 6.361, 16.43], [3.764, 2.662, 21.858], [3.764, 6.164, 21.863], [3.39, 4.999, 9.465], [8.887, 8.208, 12.565], [10.204, 5.285, 14.027], [7.299, 6.864, 12.506], [5.043, 2.927, 16.966], [2.187, 5.543, 12.818], [5.696, 1.234, 13.975], [2.634, 4.556, 16.343], [7.14, 7.801, 16.165]]}, "run_times": ["melt and quench of 2 cells with the learned potential PET-MAD, 64 runs (153 atoms): 2,410 to 6,810 s each on 4 vCPUs (AMD EPYC, Intel Xeon).", "r²SCAN relaxation, 128 runs (153 atoms): 100 to 807 s each on 16 vCPUs (AMD EPYC, Intel Xeon).", "HSE06 single point, 4 runs (153 atoms): 536 to 932 s each on 16 vCPUs (AMD EPYC, Intel Xeon)."]}